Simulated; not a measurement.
{"formula": "C13H8AgF3N2O3S2", "space_group": "P-1", "property": "refractive index and optical absorption", "method": {"name": "r²SCAN+rVV10 by independent particles, moved to HSE06's gap, without excitons, local fields, phonons or spin–orbit coupling", "program": "dft", "known_error": "In our tests on 54 crystals with direct gaps over 1.2 eV, it missed the refractive index measured below the gap by 3% on average, while Abbe numbers were about a quarter too high, and absorption near the edge was often only half the measured."}, "notes": ["Local fields would lower the index and the absorption most for light polarised perpendicular to its chains.", "The onsets share the error of HSE06's gap. In our tests on 80 compounds of Cu or Ag, HSE06 missed the measured gap by 0.35 eV on average, and was usually too narrow.", "Coordinates of k are in the reciprocal axes of the conventional cell.", "The remaining notes are on the crystal's structure and ground state.", "r²SCAN+rVV10 puts Cu's and Ag's filled d levels too high, so such a compound's gap is typically 0.6 to 1.1 eV too narrow, and can close."], "values": {"refractive_index_at_long_wavelengths": 1.83, "electronic_permittivity": 3.36, "refractive_index_at_589_nm": 1.9, "refractive_index_at_589_nm_by_polarisation": {"at 33° from a": 1.58, "at 32° from b": 1.94, "at 57° from a": 2.15}, "birefringence_at_long_wavelengths": 0.466, "birefringence_at_589_nm": 0.566, "abbe_number": 15, "onset_of_direct_absorption_at_1_per_μm_eV": 3.45, "onset_above_band_gap_eV": 0.04, "onset_of_direct_absorption_at_10_per_μm_eV": 3.7, "direct_absorption_at_589_nm_per_μm": 0, "efficiency_of_an_ideal_solar_cell_0.5_μm_thick_by_direct_absorption_percent": 1.0}, "structure": {"cell": {"a": 7.96, "b": 9.724, "c": 10.218, "alpha": 110.65, "beta": 100.42, "gamma": 97.08}, "sites": [["Ag", "2i", 0.2142, 0.3489, 0.3733], ["C", "2i", 0.0125, 0.9818, 0.1951], ["C", "2i", 0.0036, 0.7646, 0.3216], ["C", "2i", 0.1, 0.1565, 0.8742], ["C", "2i", 0.1054, 0.2633, 0.811], ["C", "2i", 0.1227, 0.0123, 0.3291], ["C", "2i", 0.1188, 0.9028, 0.3901], ["C", "2i", 0.2488, 0.5283, 0.1767], ["C", "2i", 0.3257, 0.6336, 0.1313], ["C", "2i", 0.3305, 0.1374, 0.5305], ["C", "2i", 0.3881, 0.7998, 0.833], ["C", "2i", 0.4377, 0.6383, 0.4013], ["C", "2i", 0.4667, 0.7437, 0.2255], ["C", "2i", 0.474, 0.2534, 0.6361], ["O", "2i", 0.1065, 0.6209, 0.8111], ["O", "2i", 0.113, 0.7081, 0.6149], ["O", "2i", 0.2898, 0.5266, 0.6436], ["N", "2i", 0.2407, 0.1446, 0.4125], ["N", "2i", 0.3042, 0.5306, 0.3096], ["H", "2i", 0.0147, 0.0667, 0.149], ["H", "2i", -0.0004, 0.682, 0.37], ["H", "2i", 0.1371, 0.4414, 0.1077], ["H", "2i", 0.187, 0.1818, 0.9781], ["H", "2i", 0.1964, 0.3701, 0.8654], ["H", "2i", 0.2735, 0.6295, 0.0243], ["H", "2i", 0.4743, 0.639, 0.5091], ["H", "2i", 0.4694, 0.1739, 0.8081], ["S", "2i", 0.2033, 0.6463, 0.7115], ["S", "2i", 0.2726, 0.9706, 0.5525], ["F", "2i", 0.3308, 0.9179, 0.9122], ["F", "2i", 0.4863, 0.7522, 0.9232], ["F", "2i", 0.4915, 0.8459, 0.7605]], "relaxed_in": "r²SCAN+rVV10", "starting_structure": "a measured one from the Crystallography Open Database"}, "ground_state": {"method": "r²SCAN+rVV10", "program": "dft", "energy_above_hull_meV_per_atom": 294, "magnetic_order": "none"}, "notes_on_the_results": {"notes": ["Every transition is moved up by 0.91 eV, which makes the least direct gap 3.45 eV, as in HSE06. The band gap in HSE06 is 3.41 eV, and without phonons nothing is absorbed between the two.", "The transition across r²SCAN+rVV10's least direct gap, at the zone-boundary point k = (0.5, 0, 0), is weak: its Kane energy 2|p|²/m is 0.22 eV, as a mean over polarisations. The first transition at that point whose mean Kane energy is 1 eV or more lies 0.65 eV higher.", "Some polarisation reaches 1 per μm at 3.45 eV, and at 3.93 eV all of them do, a spread of 0.47 eV. The first polarisation lies at 51° from a and the last at 45° from a, 84° apart. In between, the strongest absorption falls back to 0.05 per μm, at 3.58 eV.", "Up to 10 eV, the mean ε₂, smoothed by 0.1 eV, has peaks of 6.1 at 4.2 eV, 0.99 at 5.0 eV, 4.2 at 6.0 eV and 1.7 at 6.7 eV.", "The remaining notes are on the crystal's structure and ground state.", "Its volume ends 6% smaller than in the measured structure from which it began. The calculation leaves out thermal and zero-point expansion."]}, "run_times": {"this_property": ["HSE06 single point with band energies (64 atoms, 12 k-points, bands at 7 k-points): 41 s on 32 vCPUs (AMD EPYC).", "r²SCAN+rVV10 single point with independent-particle optics (64 atoms, 36 k-points, 305 bands, k·p interpolation between the k-points): 77 s on 16 vCPUs (AMD EPYC).", "r²SCAN+rVV10 single point with independent-particle optics (64 atoms, 36 k-points, 1 k-point for the optics, 93 empty bands): 52 s on 16 vCPUs (AMD EPYC).", "Together these used 56 vCPU-minutes."]}}